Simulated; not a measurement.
{"what": "The passage of one K atom through monolayer 1H-WSe₂ with no defect.", "series": ["Metals through monolayer 1H-WSe₂ with no defect (the metal changes)", "K through openings in monolayer 1H-WSe₂ (the opening changes)", "K through sheets with no defect (the sheet changes)"], "method": "Plane-wave PAW DFT in our DFT code, with a smooth cutoff about 450 eV, Gaussian smearing of 0.01 eV, a dipole correction and a search for lower electronic states at each minimum and top. Structures, and every value that names no other method, are from r²SCAN+rVV10 on Γ alone, at its own lattice constant. The values of HSE06+rVV10, rev-vdW-DF2, RPBE are single points at those structures, and not their own minima or saddles. HSE06's rVV10 has our DFT code's own fitted damping. RPBE has no dispersion. Each value under energies includes the change that r²SCAN+rVV10 gave on a Γ-centred 3×3 k-mesh. The periodic cell is neutral, with one guest, and the sheet free-standing, with no substrate, metal film or field. Energies are static, with no zero-point or thermal terms, and with collinear spin and no spin–orbit coupling.", "search": "The learned potential PET-MAD-S 1.6 proposed the structures: it dropped the atom on up to ten spots of each face (or of one, where they're alike) and put it at 16 random places in the sheet, all within 2.5 Å of the cell's middle, and relaxed 6 ways through, of which 1 had its minima relaxed in DFT. The minima and tops given here were then relaxed in r²SCAN+rVV10, with every atom free and the cell fixed, the tops by a climbing elastic band. The atom was also dropped on any of the usual sites that those lacked in r²SCAN+rVV10 itself. The path is the lowest over all those hops, which may be joined through copies by symmetry. Hops that looked far lower than the highest weren't climbed. No path was tried on which the atom stays behind in place of one of the sheet's, so a lower route may exist. The landings and the path were chosen on the coarser k-mesh. In choosing the deepest minimum, one more within 0.15 eV of the lowest was also compared on the finer one.", "lab_check": "The barriers are unchecked, as we found no measured one for a metal's passage through a known opening. Against related measurements, mostly on supported sheets or bulk crystals, r²SCAN+rVV10 missed two of our marks. Taking a top under the free atom's energy plus 0.3 eV as passable, it gave 4 of 5 reported outcomes (3 of them inferred with DFT's help), but not the only one that was blocked, Au at bilayer silica. For K on graphene it gave a binding 46% (0.46 eV) stronger, and a height just over 7% lower, than those on graphite, against marks of 25% and 7%. It met our marks on 6 bond lengths in graphene's holes (1.2% off on average; 4 are EXAFS fits of N-doped carbon powders) and on adatoms' sites and magnetism (5 of 6 right, but not Co's site).", "known_errors": "The search can miss a lower path or minimum. A second one, with other random starts and twice the effort, moved 5 of 58 random cases' barriers by over 0.1 eV: one down by 0.4 eV (53%), and four up by 8 to 14%. Another learned potential led DFT to a barrier over 0.1 eV lower in 2 of 27 (by 4 to 5%), and to such a deeper minimum in 1 of 28 (by 7% of its binding). Cells about twice as large moved 10 barriers by 0.05 eV on average (1.5% of their mean, but 45% of the smallest), and their binding energies by up to 7%, though the cases that depend most on the k-mesh weren't among them. In 4 cases VASP, on the same structures, differed by up to 0.02 eV in the barrier (at most 8%) and up to 0.13 eV in the binding energy (29% of that one).", "definitions": "A minimum counts if the guest has pulled none of the sheet's atoms from its place, or else only where no other was found. A landing is the lowest such one that an atom dropped from that side relaxed into, which can lie within the sheet, or at which the proposed paths stopped at over 2.2 Å from the middle on that side, if the way from there has the same top. A barrier is the path's top over that landing, so it leaves out the energy to get away again afterwards. The binding energy is the free atom's and the empty sheet's, less that of the deepest minimum that counts, which needn't lie on the path. A height is over the sheet's middle plane, as that lies about the atom. The solid metal is bcc K.", "empty_sheet": {"cell": "W27Se54", "unstrained_lattice_constant_A": 3.299, "faces_are_alike": true, "widest_straight_channel_radius_to_the_nuclei_A": 1.9, "cell_moment_muB": {"r²SCAN+rVV10": 0.0, "HSE06+rVV10": 0.0, "rev-vdW-DF2": 0.0, "RPBE": 0.0}, "highest_filled_and_lowest_empty_level_from_the_upper_vacuum_eV": {"r²SCAN+rVV10": [-5.34, -3.64], "HSE06+rVV10": [-5.56, -3.5]}}, "free_atom_moment_muB": {"r²SCAN+rVV10": 1.0, "HSE06+rVV10": 1.0, "rev-vdW-DF2": 1.0, "RPBE": 1.0}, "energies": {"barrier_from_above_eV": {"r²SCAN+rVV10": 8.54, "HSE06+rVV10": 8.39, "rev-vdW-DF2": 8.25, "RPBE": 8.77}, "binding_energy_eV": {"r²SCAN+rVV10": 1.22, "HSE06+rVV10": 1.15, "rev-vdW-DF2": 0.89, "RPBE": 0.46}, "top_over_the_free_atom_eV": {"r²SCAN+rVV10": 7.32, "HSE06+rVV10": 7.25, "rev-vdW-DF2": 7.35, "RPBE": 8.31}, "deepest_minimum_over_the_solid_metal_eV": {"r²SCAN+rVV10": -0.3}, "top_over_the_solid_metal_eV": {"r²SCAN+rVV10": 8.24}}, "agreement": {"barrier_from_above": "The 4 functionals span 0.52 eV (6% of r²SCAN+rVV10's value), and agree on the sign.", "binding_energy": "The 4 functionals span 0.76 eV (62% of r²SCAN+rVV10's value), and agree on the sign.", "top_over_the_free_atom": "The 4 functionals span 1.06 eV (14% of r²SCAN+rVV10's value), and agree on the sign."}, "rates": {"about": "log₁₀ of the passages a second of an atom at the upper landing, by Arrhenius's law with an assumed, and not calculated, attempt frequency of 10¹³ per second. It leaves out getting away on the far side, and the atom's leaving by easier ways.", "at_100_C": {"r²SCAN+rVV10": -102.3, "HSE06+rVV10": -100.3, "rev-vdW-DF2": -98.4, "RPBE": -105.4, "spread_in_decades": 7.0}, "at_400_C": {"r²SCAN+rVV10": -50.9, "HSE06+rVV10": -49.8, "rev-vdW-DF2": -48.8, "RPBE": -52.7, "spread_in_decades": 3.9}}, "landing_from_above": {"height_A": 4.2, "nearest_neighbours_A": {"Se": [3.2, 3.2, 3.21]}, "guest_hirshfeld_moment_muB": 0.0, "guest_bader_charge_e": 0.89, "largest_move_of_a_sheet_atom_A": 0.03, "cell_moment_muB": {"r²SCAN+rVV10": 1.0, "HSE06+rVV10": 1.0, "rev-vdW-DF2": 1.0, "RPBE": 1.0}, "about_the_moments": "On the finer k-mesh r²SCAN+rVV10 gives the cell 0.51 μB, so these moments, and the splitting of any levels, come partly from the coarser one.", "highest_filled_and_lowest_empty_level_from_the_upper_vacuum_eV": {"r²SCAN+rVV10": [-2.73, -2.66], "HSE06+rVV10": [-2.78, -2.54]}}, "top_of_the_path": {"height_A": 0.23, "nearest_neighbours_A": {"W": [2.35, 3.04, 3.04, 3.49, 3.5], "Se": [2.62, 2.71, 2.97, 2.98, 3.13, 3.14]}, "guest_hirshfeld_moment_muB": 0.04, "guest_bader_charge_e": 0.58, "sheet_bonds_opened": ["Se–W from 2.53 to 4.74 Å", "Se–W from 2.53 to 4.50 Å"], "sheet_bonds_made": ["Se–W from 4.16 to 2.60 Å", "Se–W from 4.16 to 2.61 Å"], "largest_move_of_a_sheet_atom_A": 1.7, "cell_moment_muB": {"r²SCAN+rVV10": 1.0, "HSE06+rVV10": 1.0, "rev-vdW-DF2": 1.0, "RPBE": 1.0}, "highest_filled_and_lowest_empty_level_from_the_upper_vacuum_eV": {"r²SCAN+rVV10": [-4.79, -4.47], "HSE06+rVV10": [-5.03, -4.33]}, "energy_of_bending_the_sheet_alone_eV": 6.94}, "path": {"about": "From above to below, in r²SCAN+rVV10, without the finer mesh. Energies count from the landing from above, and the images' include the smearing's entropy.", "steps": [{"minimum_eV": 0.0, "height_A": 4.2, "nearest_neighbours_A": {"Se": [3.2, 3.2, 3.21]}}, {"hop": "not climbed, as it looked far lower than the highest"}, {"minimum_eV": 0.04, "height_A": 4.23, "nearest_neighbours_A": {"Se": [3.21, 3.22, 3.23]}}, {"hop": "climbed", "top_eV": 8.57, "images_height_A": [4.23, 4.18, 3.68, 1.73, 0.23, -1.14, -3.17, -4.12, -4.23], "images_eV": [0.04, 0.02, 3.77, 7.91, 8.57, 8.38, 4.88, 0.29, 0.04], "images_cell_moment_muB": [1.0, 1.0, 1.0, 1.0, 1.0, 1.0, 1.0, 1.0, 1.0]}, {"minimum_eV": 0.04, "height_A": -4.23, "nearest_neighbours_A": {"Se": [3.21, 3.22, 3.23]}}, {"hop": "not climbed, as it looked far lower than the highest"}, {"minimum_eV": 0.0, "height_A": -4.2, "nearest_neighbours_A": {"Se": [3.2, 3.2, 3.21]}}]}, "structures": {"about": "Cartesian positions in Å, from r²SCAN+rVV10, of the guest and of 24 of the sheet's atoms about its way.", "cell": [[14.846, 8.572, 0.0], [-14.846, 8.572, 0.0], [0.0, 0.0, 17.0]], "empty": ["W 4.95 -0.95 0.00", "W 3.30 1.90 0.00", "W 0.00 1.90 0.00", "Se 1.65 0.95 1.67", "Se 1.65 0.95 -1.67", "Se 0.00 3.81 1.67", "Se 0.00 3.81 -1.67", "Se -1.65 -4.76 1.67", "Se -1.65 -4.76 -1.67", "W 0.00 -3.81 0.00", "Se 1.65 -4.76 1.67", "Se 1.65 -4.76 -1.67", "W -1.65 -0.95 0.00", "Se 0.00 -1.90 1.67", "Se 0.00 -1.90 -1.67", "W 3.30 -3.81 0.00", "W 1.65 -0.95 0.00", "Se 3.30 -1.90 1.67", "Se 3.30 -1.90 -1.67", "Se -3.30 -1.90 1.67", "Se -3.30 -1.90 -1.67", "W -3.30 1.90 0.00", "Se -1.65 0.95 1.67", "Se -1.65 0.95 -1.67"], "landing_from_above": ["K 1.64 -0.95 4.21", "W 4.96 -0.94 0.00", "W 3.32 1.91 0.00", "W -0.02 1.91 0.00", "Se 1.65 0.98 1.65", "Se 1.65 0.96 -1.65", "Se 0.00 3.82 1.66", "Se 0.00 3.81 -1.66", "Se -1.65 -4.77 1.66", "Se -1.65 -4.77 -1.66", "W 0.00 -3.83 0.00", "Se 1.65 -4.77 1.67", "Se 1.65 -4.77 -1.67", "W -1.67 -0.94 0.00", "Se -0.02 -1.92 1.65", "Se 0.00 -1.91 -1.65", "W 3.30 -3.83 0.00", "W 1.65 -0.95 0.01", "Se 3.32 -1.92 1.65", "Se 3.30 -1.91 -1.65", "Se -3.31 -1.90 1.66", "Se -3.30 -1.90 -1.66", "W -3.30 1.91 0.00", "Se -1.66 0.96 1.67", "Se -1.66 0.96 -1.67"], "top_of_the_path": ["K 1.10 -1.27 0.28", "W 5.38 -1.19 0.01", "W 3.30 2.40 0.01", "W -0.03 2.02 0.04", "Se 1.73 1.25 1.72", "Se 1.68 1.15 -1.62", "Se 0.01 3.92 1.69", "Se 0.01 3.87 -1.67", "Se -1.88 -4.93 1.69", "Se -1.83 -4.89 -1.70", "W -0.28 -3.97 0.04", "Se 1.59 -4.68 1.65", "Se 1.59 -4.66 -1.59", "W -1.93 -1.09 0.04", "Se -0.62 -2.27 1.98", "Se -0.44 -2.16 -1.77", "W 3.42 -3.89 0.03", "W 3.13 -0.10 0.05", "Se 3.61 -1.99 1.72", "Se 3.49 -1.98 -1.62", "Se -3.55 -2.01 1.70", "Se -3.48 -1.99 -1.69", "W -3.27 1.85 0.01", "Se -1.63 0.87 1.66", "Se -1.61 0.86 -1.60"]}, "run_times": ["relaxation with r²SCAN+rVV10 in our DFT code (3 atoms): 8 s on 8 vCPUs (AMD EPYC).", "starting structures, relaxed by the learned potential PET-MAD-S 1.6 (81 atoms): 38 s on 4 vCPUs (AMD EPYC).", "r²SCAN+rVV10 relaxations in our DFT code, with searches for lower electronic states, 9 runs (81 to 82 atoms): 138 to 1,263 s each on 16 vCPUs (AMD EPYC, Intel Xeon).", "a search for resting places and paths, by the learned potential PET-MAD-S 1.6 (82 atoms): 1,362 s on 8 vCPUs (AMD EPYC).", "r²SCAN+rVV10 climbing elastic band in our DFT code, with a search for lower electronic states at its top (82 atoms): 3,972 s on 16 vCPUs (AMD EPYC).", "single points in our DFT code, with searches for lower electronic states, by r²SCAN+rVV10, rev-vdW-DF2, RPBE, 5 runs (1 to 82 atoms): 61 to 2,886 s each on 16 vCPUs (AMD EPYC, Intel Xeon 6975P-C).", "HSE06+rVV10 single point in our DFT code, started from r²SCAN+rVV10's, with searches for lower electronic states, 3 runs (1 to 82 atoms): 13 to 116 s each on one H200.", "single points in our DFT code, with searches for lower electronic states, by r²SCAN+rVV10 (81 atoms): 342 s on 16 vCPUs (Intel Xeon).", "HSE06+rVV10 single point in our DFT code, started from r²SCAN+rVV10's, with searches for lower electronic states (81 atoms): 42 s on one H100.", "r²SCAN+rVV10 relaxation of the solid metal in our DFT code (1 atoms): 17 s on 8 vCPUs (AMD EPYC)."]}